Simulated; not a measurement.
{"formula": "OsO2", "space_group": "P4_2/mnm", "property": "relaxed structure and ground state", "method": {"name": "RPBE", "program": "dft", "in_general": "The crystal is relaxed with density functional theory in a plane-wave PAW code, using RPBE, a GGA functional, with spin. DFT starts from a learned potential's guess (PET-MAD or PET-OMat) where that lies near the starting structure, and from the starting structure too where the guess goes far. A few collinear magnetic orders are tried wherever a moment survives, and the relaxation keeps the starting symmetry unless such an order lowers it. All this is at 0 K, for perfectly ordered crystals, without zero-point energy, spin–orbit coupling, a Hubbard U or long-range dispersion forces."}, "values": {"volume_Å3_per_atom": 11.07, "density_g_per_cm3": 11.12, "formation_energy_eV_per_atom": -0.71, "band_gap_eV": 0.0, "magnetic_order": "none"}, "structure": {"cell": {"a": 4.543, "c": 3.217}, "sites": [["Os", "2a", 0, 0, 0], ["O", "4f", 0.3077, 0.3077, 0]], "relaxed_in": "RPBE", "starting_structure": "a measured one from the Crystallography Open Database", "before_relaxation": {"space_group": "P4_2/mnm", "cell": {"a": 4.5, "c": 3.184}, "sites": [["Os", "2a", 0, 0, 0], ["O", "4f", 0.3081, 0.3081, 0]]}}, "measured": ["Measured at an unlisted temperature: a = 4.500 Å and c = 3.184 Å (Baur and Khan, Acta Crystallographica B, 1971; COD 9007542). The relaxed volume is 3.0% larger. In the measured cell, the relaxed fractional coordinates put every atom within 0.01 Å of its measured place."], "notes_on_the_results": {"notes": ["Relaxed OsO₂: space group P4_2/mnm, 6 atoms in the primitive cell, 11.07 Å³ per atom, 11.12 g/cm³", "Neighbours: Os has 6 O (2 at 1.98 and 4 at 2.03 Å) [OsO₆ octahedron, angles 75 to 105°]. O has 3 Os (1 at 1.98 and 2 at 2.03 Å). The shortest Os–Os distance is 3.22 Å.", "Formation energy: −0.710 eV per atom, from hcp Os (space group P6_3/mmc) and O₂ molecules.", "Magnetism: no moments. No lower state came from starting with parallel or opposed spins.", "Band gap (RPBE): none, so it is a metal. The density of states at the Fermi level, averaged over about 0.1 eV, is 0.49 per eV per atom."]}, "run_times": {"this_calculation": ["RPBE single point, 13 runs: from 3 s (6 atoms, 175 k-points, spin-polarised) to 9 s (12 atoms, 160 k-points, spin-polarised, light settings) on 4 vCPUs (AMD EPYC), summing to 65 s.", "RPBE relaxation (6 atoms, 588 k-points, 5 steps): 5 s on 4 vCPUs (AMD EPYC).", "RPBE single point with band energies (6 atoms, 648 k-points, bands at 301 k-points): 5 s on 4 vCPUs (AMD EPYC).", "Together these used 5.0 vCPU-minutes."]}}